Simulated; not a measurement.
{"formula": "AuInGa3", "space_group": "P2_1/m", "property": "Bader charges", "method": {"name": "r²SCAN, with Bader's analysis of the density", "program": "our DFT code", "known_error": "In our tests on over 100 crystals, our DFT code's and VASP's mean charges of an element differed by 0.01 e in the median, and by about 0.3 e at most, in perchlorates, where our DFT code's match a calculation with all the electrons."}, "notes": ["Sites are numbered by element in the order of the structure's list, and are given only where an element's atoms differ by 0.05 e or more.", "A Bader charge is not an oxidation state: in a salt it's usually smaller, and in an alloy it also counts how the atoms share the space.", "Our own script averages the atoms' charges, and gives any maximum of the density on a bond between two like atoms of a non-metal or metalloid to those atoms.", "Electrons between the atoms, as in an electride, count as an atom's unless the density has a maximum there.", "The values leave out spin–orbit coupling."], "structure": {"cell": {"a": 6.848, "b": 4.411, "c": 6.745, "beta": 90.33}, "sites": [["Au", "2e", 0.2479, 0.25, 0.1158], ["In", "2e", 0.6254, 0.25, 0.3878], ["Ga", "2e", 0.1128, 0.25, 0.4796], ["Ga", "2e", 0.5315, 0.25, 0.8524], ["Ga", "2e", 0.9659, 0.25, 0.8488]], "relaxed_in": "r²SCAN", "starting_structure": "a calculated one from the Alexandria database"}, "values": {"mean_charges_e": {"Au": -1.02, "In": 0.22, "Ga": 0.27}, "charges_of_unlike_sites_e": {"Ga1": 0.06, "Ga2": 0.27, "Ga3": 0.46}, "mean_basin_volumes_Å3": {"Au": 24.5, "In": 24.2, "Ga": 17.7}}, "ground_state": {"method": "r²SCAN", "program": "our DFT code", "energy_above_hull_meV_per_atom": 114, "magnetic_order": "none"}, "run_times": {"this_property": ["Our DFT code, r²SCAN single point with Bader charges (10 atoms, 400 k-points): 25 s on 16 vCPUs (AMD EPYC)."]}}